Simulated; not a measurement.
{"formula": "Zr3Ni4Bi2Sb2", "space_group": "I-42m", "property": "refractive index and optical absorption", "method": {"name": "r²SCAN by independent particles, moved to HSE06's gap, without excitons, local fields, phonons or spin–orbit coupling", "program": "dft", "known_error": "In our tests on 54 crystals with direct gaps over 1.2 eV, it missed the refractive index measured below the gap by 3% on average, while Abbe numbers were about a quarter too high, and absorption near the edge was often only half the measured."}, "notes": ["If p, d or f levels of Bi and Sb form a band edge, spin–orbit coupling mixes them, which can brighten a weak or forbidden transition, though not one that parity forbids.", "The onsets share the error of HSE06's gap. In our tests on eight compounds of Cr, Fe, Co or Ni without moments, HSE06's gap was always wider than the measured one, by 0.5 to 2.3 eV, about as much as it lay above plain r²SCAN's.", "Coordinates of k are in the reciprocal axes of the conventional cell.", "The remaining notes are on the crystal's structure and ground state.", "Without spin–orbit coupling, the gap in r²SCAN of a compound of Pb, Bi or Po can be far wider than the real one, as it is in PbTe and Bi₂Te₃."], "caution": "Some of these results are doubtful; see the notes after them.", "values": {"refractive_index_at_long_wavelengths": 4.29, "electronic_permittivity": 18.4, "refractive_index_at_589_nm": 4.92, "refractive_index_at_589_nm_by_polarisation": {"across c": 5.15, "along c": 4.47}, "birefringence_at_long_wavelengths": 0.008, "birefringence_at_589_nm": 0.687, "abbe_number": null, "onset_of_direct_absorption_at_1_per_μm_eV": 1.35, "onset_above_band_gap_eV": 0.75, "onset_of_direct_absorption_at_10_per_μm_eV": 1.64, "direct_absorption_at_589_nm_per_μm": 62, "efficiency_of_an_ideal_solar_cell_0.5_μm_thick_by_direct_absorption_percent": 10.1}, "structure": {"cell": {"a": 6.12, "c": 12.205}, "sites": [["Zr", "2a", 0, 0, 0], ["Zr", "4d", 0, 0.5, 0.25], ["Ni", "8i", 0.2379, 0.2379, 0.1334], ["Bi", "4c", 0, 0.5, 0], ["Sb", "4e", 0, 0, 0.2619]], "relaxed_in": "r²SCAN", "starting_structure": "a calculated one from the Open Quantum Materials Database"}, "ground_state": {"method": "r²SCAN", "program": "dft", "energy_above_hull_meV_per_atom": 0, "magnetic_order": "none"}, "notes_on_the_results": {"notes": ["Every transition is moved up by 0.14 eV, which makes the least direct gap 1.30 eV, as in HSE06. The band gap in HSE06 is 0.60 eV, and without phonons nothing is absorbed between the two.", "The transition across r²SCAN's least direct gap, at a point near k = (0.1, 0.1, 0), is forbidden or nearly so: its Kane energy 2|p|²/m is under 0.01 eV. The first transition at that point whose mean Kane energy is 1 eV or more lies 0.67 eV higher.", "The polarisations' onsets lie close together: their spread, from where one reaches 1 per μm to where all do, is 0.01 eV.", "Up to 8 eV, the mean ε₂, smoothed, has a peak of 27 at 2.1 eV.", "Light of 589 nm lies above the direct gap, so the index there is the real part of a complex one, which we haven't tested and which can change fast with the wavelength. The mean index doesn't rise from 656 nm to 486, where it is 5.93 and 4.11, so it has no Abbe number.", "Sunlight (AM1.5G) offers 62.2 mA/cm² above the band gap of 0.60 eV, of which a film 500 nm thick on a mirror, with no reflection at its front, absorbs 34.7 by direct transitions. With only the radiative loss of a perfect absorber with that gap, a film's efficiency would be 10.1%. With so indirect a gap a real film also absorbs with a phonon's help, as silicon does, and could be far more efficient.", "Spin–orbit coupling, which is left out, narrows the least direct gap by 0.05 eV, and may move the onsets by as much."]}, "run_times": {"this_property": ["HSE06 single point with band energies (11 atoms, 75 k-points, bands at 9 k-points): 74 s on 16 vCPUs (AMD EPYC).", "r²SCAN single point with independent-particle optics, 2 runs (11 atoms, 147 k-points): 33 s (1 k-point for the optics, 52 empty bands) and 8.1 min (79 empty bands) on 4 vCPUs (AMD EPYC).", "Together these used 54 vCPU-minutes."]}}